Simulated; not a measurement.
{"formula": "ZrVO4", "space_group": "C2/m", "property": "surface energy and band edges", "of": {"face": "(1 1 0)", "termination": "O, with O at 0.29 Å and V at 0.55 Å beneath it as cut"}, "method": {"name": "r²SCAN+U (U = 1 eV on V) on a slab, with HSE06 for the band edges that are marked so", "program": "dft", "known_error": "Magnets with a gap are untested, and on ten faces of other crystals ionisation energies were on average 0.8 eV too low in r²SCAN and 0.4 eV off in HSE06, and up to 1.7 and 1.1 too low. No slab in those tests had a U."}, "notes": ["The slab was started in the crystal's magnetic order, and no other was tried at the face.", "The band edges are the crystal's own, and leave out the face's states in the gap.", "The moments are sizes, for each element's outermost atoms, however deep those lie. Each is within a sphere whose radius is about 0.4 of its atom's shortest bond, so a change in that bond at the face changes the value by that alone.", "The cut breaks 4.7 V–O (2.01 Å) and 4.7 Zr–O (2.03 Å) bonds per nm², for the two new faces together.", "The slab is bare and stoichiometric. A learned potential (PET-OMat) chose its cut and starting positions, from which r²SCAN+U relaxed it, with its middle held. A reconstruction may have been missed.", "The remaining notes are on the crystal's structure and ground state.", "r²SCAN+U can choose the wrong magnetic order, or give one to a crystal that really has none.", "A U can give moments to a compound with one d electron that really has none, as it does the metal SrVO₃, and VO₂, whose ions really pair."], "caution": "Some of these results are doubtful; see the notes after them.", "values": {"surface_energy_J_per_m2": 0.91, "ionisation_energy_eV": 5.72, "electron_affinity_eV": 4.22, "ionisation_energy_hse06_eV": 6.83, "electron_affinity_hse06_eV": 3.72, "gap_at_face_eV": 1.25, "filled_surface_states_above_valence_top_eV": 0.25, "tensile_surface_stress_averaged_over_directions_N_per_m": 1.9, "outer_atoms_move_out_from_slab_middle_A": {"O": 0.04}, "moment_within_spheres_of_topmost_atoms_μB": {"V": 0.73}, "their_moment_within_spheres_in_the_crystal_μB": {"V": 0.74}}, "structure": {"cell": {"a": 12.787, "b": 3.865, "c": 6.688, "beta": 107.46}, "sites": [["Zr", "4i", 0.1047, 0, 0.2123], ["V", "4i", 0.1951, 0, 0.7961], ["O", "4i", 0.0608, 0, 0.8799], ["O", "4i", 0.1284, 0, 0.5388], ["O", "4i", 0.2654, 0, 0.1387], ["O", "4i", 0.3448, 0, 0.7664]], "relaxed_in": "r²SCAN+U (U = 1 eV on V)", "starting_structure": "a calculated one from the Alexandria database", "slab": {"atoms": 120, "thickness_A": 18.4, "surface_cell": {"a": 6.69, "b": 13.11, "gamma": 77.4}}}, "ground_state": {"method": "r²SCAN+U", "program": "dft", "energy_above_hull_meV_per_atom": 56, "magnetic_order": "antiferromagnetic", "kind_of_order_is_decided_in_this_method": false}, "notes_on_the_results": {"notes": ["In HSE06 the crystal and the slab may have their open shells in different states, so its band edges are less sure.", "In the slab's middle, the orbitals that have a U started from the crystal's own filling. Near its faces they went on from a thinner slab's, which had started from that too. The free atoms were slightly shaken. Some or all of the outer V ions ended in another filling than the crystal's. The outer ions' other fillings weren't searched, and one may lie lower.", "The remaining notes are on the crystal's structure and ground state.", "Another structure of this formula, one from Alexandria in space group P2/c, lies 51 meV per atom below the crystal.", "The magnetic order is undecided, since the lowest states are too close to rank with confidence.", "The gap depends on the order: in r²SCAN+U and on the same k-points, another state, with a net moment of 1.0 μB per formula unit, has a gap that is 0.08 eV narrower."]}, "run_times": {"this_property": ["The learned potential PET-OMat, first guess at the structure, which DFT may not use (24 atoms): 14 s on 4 vCPUs (AMD EPYC).", "The learned potential PET-OMat, screening and relaxations of candidate slabs, 3 runs (at most 96 atoms): from 73 s (1 face) to 12 min (13 faces) on 16 vCPUs (AMD EPYC), summing to 16 min.", "r²SCAN+U relaxation in a fixed cell, 11 runs (spin-polarised): from 33 s (24 atoms, 42 k-points, 6 steps) to 19 min (96 atoms, 6 k-points, cell with vacuum, 22 steps) on 16 vCPUs (AMD EPYC), summing to 48 min.", "r²SCAN+U single point, 15 runs (spin-polarised): from 8 s (24 atoms, 42 k-points) to 3.6 min (96 atoms, 12 k-points, cell with vacuum) on 16 vCPUs (AMD EPYC), summing to 14 min.", "r²SCAN+U single point with band energies, 3 runs (spin-polarised, cell with vacuum): from 3.2 min (72 atoms, 12 k-points, bands at 26 k-points) to 5.4 min (120 atoms, 6 k-points, bands at 17 k-points) on 16 vCPUs (AMD EPYC), summing to 13 min.", "r²SCAN+U single point with band energies (24 atoms, 30 k-points, bands at 1 k-point, spin-polarised): 18 s on 4 vCPUs (AMD EPYC).", "HSE06 single point with band energies (24 atoms, 30 k-points, bands at 4 k-points, spin-polarised): 56 s on 16 vCPUs (AMD EPYC).", "HSE06 single point, 3 runs (spin-polarised, cell with vacuum): from 33 min (72 atoms, 2 k-points) to 52 min (48 atoms, 4 k-points) on 16 vCPUs (AMD EPYC), summing to 2.0 h.", "Together these used 56 vCPU-hours.", "These runs were for 4 cuts of its faces together."]}}